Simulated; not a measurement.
{"formula": "Be2GeSiP4", "space_group": "I-4", "property": "point defect", "of": {"defect": "C on P's site"}, "method": {"name": "HSE06 supercell at one k-point, with the atoms held where r²SCAN left them after a search in PBEsol, and corrected for its size", "program": "VASP 6.6.1, with our DFT code for the band gap and the permittivities, and pydefect 0.10.1 for the correction", "known_error": "Only two deep acceptors' levels were checked, which were 0.06 and 0.13 eV deeper than measured."}, "notes": ["Charges from +1 to −1 were calculated, in a supercell of 48 atoms whose images lie 9.6 Å apart. There, at one mean-value k-point, away from Γ, VASP relaxed nine defect structures with PBEsol, and then, with r²SCAN, the best at each charge that the defect held. A relaxation stops, often at its first step in the second functional, once it is predicted to gain under 4 meV more in the first or 8 meV in the second, and that gain is counted. One that runs out of steps may have up to 50 meV left. The size correction (after Kumagai and Oba) uses a static permittivity of 10.2 to 10.6 by axis.", "Only the nearest neighbours are listed, so longer bonds may be left out.", "A shallow level's depth isn't the hybrid's own, since the model takes its mass and permittivity from the study in r²SCAN."], "caution": "Some of these results are doubtful; see the notes after them.", "values": {"host_band_gap_eV": 1.58, "stable_charges": [0, -1], "transition_levels": [{"charges": "0/-1", "above_valence_band_eV": 0.06, "below_conduction_band_eV": 1.52, "kind": "shallow acceptor"}]}, "structure": {"cell": {"a": 5.152, "c": 10.293}, "sites": [["Be", "2a", 0, 0, 0], ["Be", "2c", 0, 0.5, 0.25], ["Ge", "2b", 0, 0, 0.5], ["Si", "2d", 0, 0.5, 0.75], ["P", "8g", 0.2306, 0.2437, 0.1274]], "relaxed_in": "r²SCAN", "starting_structure": "a calculated one from the Open Quantum Materials Database"}, "ground_state": {"method": "r²SCAN", "program": "our DFT code", "energy_above_hull_meV_per_atom": 0, "magnetic_order": "none"}, "notes_on_the_results": {"notes": ["VASP then ran HSE06 on two of the defect's structures and on the perfect cell, with the atoms held. Those are the states that were stable in r²SCAN or might become so, and the hybrid hasn't tested any other charge. The valence-band top is the perfect cell's highest level, moved by r²SCAN's step from its k-point to the true top, and the gap of 1.6 eV is HSE06's by our DFT code.", "As the Fermi level rises through the gap, the defect's charge goes from 0 to −1. (0/−1) is shallow: no deeper state of its hole was found, and a hydrogen-like model with a calculated band mass of 0.48 free-electron masses binds it by roughly 0.062 eV. No positive state was found to be stable in the gap.", "Counting from the valence-band top, the study from r²SCAN's energies, in the same gap, has (0/−1) shallow, about 0.062 eV from the valence-band top by a hydrogen-like model.", "At a charge of −1, it has 2 Be at 1.86 Å, 1 Si at 1.87 Å and 1 Ge at 1.99 Å, where P had 2 Be at 2.17 Å, 1 Si at 2.26 Å and 1 Ge at 2.32 Å.", "In HSE06 some of the charge is in a band at a charge of 0, so that state is left out.", "These further numbers aren't settled. A state at a charge of 0 isn't counted, since some of the charge is in a band. If it is counted, then by HSE06's own states, at 0 and −1, (0/−1) lies 0.26 eV above the valence-band top. The energy of so spread a hole depends on the cell. At its one k-point, the perfect crystal's highest filled level lies 0.20 eV below the valence-band top, and the hole gains up to 0.16 eV by exchange with itself.", "The remaining notes are on the crystal's structure and ground state.", "At its size, the gap in r²SCAN is typically 20 to 40% too narrow, by our tests, and can be under half the real one."]}, "run_times": {"this_property": ["Our DFT code, r²SCAN single point (8 atoms, 75 k-points): 7 s on 4 vCPUs (AMD EPYC).", "Our DFT code, HSE06 single point with band energies (8 atoms, 128 k-points, bands at 2 k-points): 36 s on 16 vCPUs (AMD EPYC).", "Our DFT code, r²SCAN single point with band energies (8 atoms, 128 k-points, bands at 4 k-points): 7 s on 4 vCPUs (AMD EPYC).", "Our DFT code, r²SCAN DFPT Γ-point phonons, permittivity and Born charges with their ground state (8 atoms, 128 k-points, 432-point k-mesh for the density and further k-points of its own for the field's response): 24 s on 16 vCPUs (AMD EPYC).", "pydefect, finite-size charge corrections, 9 runs: 2 to 3 s each on 4 vCPUs, summing to 20 s.", "Its runs, timed or not, include those on the perfect crystal, and the semilocal search for the defect's structures."]}}